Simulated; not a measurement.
{"formula": "Li3UTe4", "space_group": "P2/c", "property": "electric field gradients and quadrupole couplings", "method": {"name": "r²SCAN+rVV10", "program": "dft", "known_error": "In our tests on 74 crystals, none a known magnet or with a U, 83 quadrupole couplings lay typically 10% from the measured ones, but small ones can be far off, and in four salts with nearly degenerate d orbitals Fe's Mössbauer splittings were mostly 1.6 to 3 times too large."}, "notes": ["The gradients are for atoms at rest. Vzz is the tensor's principal value of largest size. A coupling is the size of eQVzz/h, for the isotope's tabulated quadrupole moment Q (Stone, IAEA, INDC(NDS)-0833, 2021). A site's number counts its element's sites in the structure's order.", "Spin–orbit coupling is left out, which can move the gradients at and beside U and Te. In our tests it moved some heavy elements' by next to nothing, and Bi's in Bi₂Se₃ by over half.", "The gradients are those of the magnetic state, whose order, uneven filling of the orbitals or slight distortion can give a site a gradient or an asymmetry that the structure's symmetry forbids. Where it makes a site's atoms differ, the largest is given. An NQR line leaves out the hyperfine field of that order, which would split it.", "The remaining notes are on the crystal's structure and ground state.", "A partly filled 5f shell has several states in r²SCAN, and a calculation can end in one that is up to 0.1 eV per atom above the lowest, with another gap and another ranking of the magnetic orders.", "The ground state's moments on uranium are the spins alone, without the orbital moments that spin–orbit coupling brings. The real moments on uranium, and their order, may be quite different, or they may vanish.", "With moments on an open 5f shell, the gap in r²SCAN+rVV10 was typically one to two thirds of HSE06's in our tests, both without spin–orbit coupling, which may narrow them.", "r²SCAN+rVV10 can choose the wrong magnetic order, or give one to a crystal that really has none."], "caution": "Some of these results are doubtful; see the notes after them.", "structure": {"cell": {"a": 7.314, "b": 8.528, "c": 7.408, "beta": 110.04}, "sites": [["Li", "2e", 0, 0.1175, 0.25], ["Li", "2e", 0, 0.6364, 0.25], ["Li", "2f", 0.5, 0.8843, 0.25], ["U", "2f", 0.5, 0.3579, 0.25], ["Te", "4g", 0.243, 0.124, 0.0045], ["Te", "4g", 0.2548, 0.3822, 0.501]], "relaxed_in": "r²SCAN+rVV10", "starting_structure": "a calculated one from the Alexandria database"}, "values": {"sites": {"Li1": {"Vzz_1e21_V_per_m2": -0.06, "asymmetry": 0.05, "Vzz_axis": "towards a neighbouring Te", "isotope": "7Li", "quadrupole_coupling_size_MHz": 0.058, "highest_NQR_line_MHz": 0.029}, "Li2": {"Vzz_1e21_V_per_m2": 0.056, "asymmetry": 0.22, "Vzz_axis": "towards a neighbouring Te", "isotope": "7Li", "quadrupole_coupling_size_MHz": 0.054, "highest_NQR_line_MHz": 0.027}, "Li3": {"Vzz_1e21_V_per_m2": 0.012, "asymmetry": 0.52, "Vzz_axis": "at 77° to its shortest bond (to Te)", "isotope": "7Li", "quadrupole_coupling_size_MHz": 0.012, "highest_NQR_line_MHz": 0.006}, "U": {"Vzz_1e21_V_per_m2": null}, "Te1": {"Vzz_1e21_V_per_m2": -3.6, "asymmetry": 0.88}, "Te2": {"Vzz_1e21_V_per_m2": 4.68, "asymmetry": 0.34}}}, "ground_state": {"method": "r²SCAN+rVV10", "program": "dft", "energy_above_hull_meV_per_atom": 70, "magnetic_order": "antiferromagnetic", "kind_of_order_is_decided_in_this_method": false}, "notes_on_the_results": {"notes": ["In 10²¹ V/m², Vzz comes out as +3.85 (asymmetry 0.03) at U. That isn't given as a value, since the f shell may be partly filled, and this calculation can't be relied on for which of its orbitals are filled.", "Where the asymmetry is near 1, Vzz's sign and axis say little.", "The remaining notes are on the crystal's structure and ground state.", "The ground state's band edges weren't searched for again with spin–orbit coupling, so its gap with that may be too wide.", "Its orders lie further apart than couplings of spins could put them, mostly by their fillings of the 5f orbitals, so the order is in doubt."]}, "run_times": {"this_property": ["r²SCAN+rVV10 single point with electric field gradients (32 atoms, 45 k-points, spin-polarised): 42 s on 16 vCPUs (AMD EPYC)."]}}